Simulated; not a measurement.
{"formula": "Sr3(PO4)2", "space_group": "R-3m", "property": "thermal expansion", "method": {"name": "the quasi-harmonic approximation to first order (Grüneisen's relation), by finite displacements in r²SCAN", "program": "The DFT code for the forces and stresses, with our own scripts for the phonons and their sums", "known_error": "In our test of r²SCAN on 31 insulators without moments, mostly simple and all bonded in three dimensions, the mean coefficient near 300 K was typically 9% from the measured one, and nine in ten were within 20%, while the seven whose axes were compared, all uniaxial, were typically 1 × 10⁻⁶/K off along an axis and 4 at worst, which a crystal that expands more may exceed."}, "notes": ["The phonons are frozen waves at 3 special wavevectors, in supercells of up to 26 atoms, with the crystal pulled and pushed by up to 0.8%.", "The modes and the stiffness are kept as at 0 K, so above 300 K a real crystal's coefficient usually rises further than these do.", "The full quasi-harmonic approximation, which lets the crystal soften as it swells, tends to overshoot in insulators. Here the full approximation takes each frequency as a straight line in the strain. In our test on seven cubic crystals, a fifth to a third of its rise over the first-order value came from that simplification.", "The listed modes are at the volume of 0 K, and their Grüneisen parameters are for pressure from all sides. A single mode's is less sure than a group's, above all at a low frequency.", "Left out are defects, melting and other changes of phase, and any anharmonicity beyond the modes' shift with strain.", "A mean coefficient is over the directions, and at one temperature unless a range is named. The bulk moduli are Reuss's bound. Those at 0 and 300 K are the static lattice's at those temperatures' volumes, so they have only the softening that comes from swelling. The modes are grouped by frequency, and their Grüneisen parameters are weighted by heat capacity. Those, the thermal pressures and any compliances are at the volume of 0 K with zero-point motion, and the mean coefficient is the thermal pressure over three times the modulus there.", "Wavevectors q are in the reciprocal axes of the conventional cell.", "The remaining notes are on the crystal's structure and ground state.", "The gap in r²SCAN is typically 20 to 30% too narrow, by our tests."], "caution": "Some of these results are doubtful; see the notes after them.", "structure": {"cell": {"a": 5.391, "c": 19.821}, "sites": [["Sr", "3a", 0, 0, 0], ["Sr", "6c", 0, 0, 0.2066], ["P", "6c", 0, 0, 0.4067], ["O", "6c", 0, 0, 0.3294], ["O", "18h", 0.156, 0.844, 0.5668]], "relaxed_in": "r²SCAN", "starting_structure": "a measured one from the Crystallography Open Database"}, "values": {"mean_linear_expansion_at_300_K_1e-6_per_K": 15.7, "expansion_by_axis_at_300_K_1e-6_per_K": {"a": 17.6, "b": 17.6, "c": 11.9}, "thermal_pressure_by_axis_at_300_K_MPa_per_K": {"a": 4.4, "b": 4.4, "c": 4.1}, "compliances_at_0_K_per_TPa": {"S11 + S12": 5.3, "S13": -1.44, "S33": 5.99}, "mean_linear_expansion_by_temperature_1e-6_per_K": {"100 K": 11.1, "200 K": 14.5, "300 K": 15.7, "400 K": 16.3, "500 K": 16.7, "700 K": 17.1, "1000 K": null, "1300 K": null}, "mean_linear_expansion_from_300_to_1000_K_1e-6_per_K": null, "fully_quasi_harmonic_expansion_at_300_K_1e-6_per_K": 18.0, "mean_gruneisen_parameter_at_300_K": 1.91, "mean_frequency_by_third_of_the_modes_cm-1": {"lowest": 120, "middle": 310, "highest": 844}, "gruneisen_parameter_by_third_of_the_modes": {"lowest": 3.0, "middle": 1.3, "highest": 0.4}, "part_of_mean_expansion_by_third_of_the_modes_1e-6_per_K": {"lowest": 11.1, "middle": 4.1, "highest": 0.5}, "thermal_pressure_at_300_K_MPa_per_K": 4.3, "zero_point_swelling_percent_of_volume": 0.81, "volume_at_300_K_Å3_per_atom": 13.03, "density_at_300_K_g_per_cm3": 4.44, "static_bulk_modulus_GPa": 96, "bulk_modulus_at_0_K_GPa": 92, "bulk_modulus_at_300_K_GPa": 88, "heat_capacity_at_constant_pressure_at_300_K_J_per_K_mol_atoms": 18.1, "specific_heat_at_300_K_J_per_g_K": 0.52, "calculated_wavevectors": [{"at": "q = (0, 0, 3/2)", "percent_of_zone": 25.0, "modes_as_cm-1_and_gruneisen_parameter": [[43, 8.7], [43, 8.7], [73, 3.3], [73, 3.3], [82, 1.9], [82, 1.9], [114, 4.0], [123, 3.8], [142, 2.6], [142, 2.6], [156, 2.7], [158, 1.6], [168, 1.6], [168, 2.8], [168, 2.8], [210, 1.4], [210, 1.4], [221, 1.55], [221, 1.55], [233, 1.73], [276, 1.18], [412, 0.45], [412, 0.45], [437, 0.62], [437, 0.62], [550, 0.24], [550, 0.24], [563, 0.27], [563, 0.27], [602, 0.39], [605, 0.43], [944, 0.51], [947, 0.49], [991, 0.51], [991, 0.51], [1004, 0.51], [1004, 0.51], [1070, 0.4], [1152, 0.36]]}, {"at": "q = (1/2, 0, 1/2)", "percent_of_zone": 25.0, "modes_as_cm-1_and_gruneisen_parameter": [[58, 4.4], [81, 2.3], [92, 3.4], [100, 1.6], [101, 2.7], [120, 1.1], [122, 3.4], [139, 2.7], [139, 3.1], [151, 3.0], [159, 1.2], [176, 2.34], [189, 1.82], [198, 1.95], [199, 1.31], [201, 1.43], [225, 1.89], [232, 2.0], [233, 1.72], [250, 1.56], [261, 1.85], [404, 0.48], [405, 0.43], [431, 0.57], [465, 0.63], [548, 0.23], [556, 0.25], [563, 0.24], [570, 0.31], [578, 0.32], [600, 0.35], [934, 0.49], [938, 0.49], [990, 0.52], [1002, 0.5], [1022, 0.51], [1043, 0.39], [1065, 0.38], [1095, 0.46]]}, {"at": "q = (0, 1/2, 1)", "percent_of_zone": 50.0, "modes_as_cm-1_and_gruneisen_parameter": [[62, 2.9], [71, 6.3], [86, 3.8], [93, 3.6], [108, 2.2], [115, 2.4], [125, 1.9], [143, 1.5], [156, 1.7], [161, 2.7], [166, 2.5], [169, 2.8], [174, 1.66], [189, 1.1], [199, 2.12], [215, 1.69], [223, 1.79], [228, 1.72], [232, 1.68], [245, 1.88], [267, 1.54], [400, 0.44], [434, 0.55], [435, 0.51], [440, 0.61], [546, 0.22], [554, 0.23], [565, 0.25], [574, 0.32], [575, 0.32], [599, 0.36], [935, 0.49], [936, 0.48], [991, 0.52], [1001, 0.5], [1031, 0.43], [1045, 0.51], [1071, 0.36], [1088, 0.45]]}]}, "measured": ["The measured bulk modulus is 89.5 GPa, with a fitted pressure derivative of 6.57, at room temperature, by x-ray diffraction under pressure (Zhai et al., Physics and Chemistry of Minerals, 2011).", "Measured: density 4.53 g/cm³ (trigonal).", "Measured: volume 12.76 Å³/atom (300 K, diffraction).", "Measured: volume 12.76 Å³/atom (diffraction).", "Measured: volume 12.69 Å³/atom (diffraction)."], "ground_state": {"method": "r²SCAN", "program": "dft", "energy_above_hull_meV_per_atom": 0, "magnetic_order": "none"}, "notes_on_the_results": {"notes": ["As a check, a set that samples the zone more coarsely (one special wavevector, in a supercell of 26 atoms) gives a mean coefficient of 15.0 × 10⁻⁶/K and a mean Grüneisen parameter of 1.83, both at 300 K. Along an axis the two sets' coefficients differ by up to 1.3 × 10⁻⁶/K. Both sets were chosen by the learned potentials PET-OMAD and PET-MAD, which give 15.9 and 14.6 × 10⁻⁶/K for the mean coefficient at 300 K, on structures that the potentials relaxed and DFT didn't.", "By 1000 K its length along an axis has changed by over 1.7%, beyond which this first-order theory isn't trusted. At face value, and if the crystal stays solid, its mean coefficients in 10⁻⁶/K are 17.4 at 1000 K, 17.5 at 1300 K and an average of 16.9 from 300 to 1000 K, none of which is counted as a result.", "In the coarser set of wavevectors, the Grüneisen parameters of the groups of modes differ by up to 0.18, and their mean frequencies by up to 4%.", "No mode at these wavevectors has a negative Grüneisen parameter.", "In DFT the crystal has no imaginary mode at the wavevectors that were calculated for these numbers, near the volume that zero-point motion gives it. It is stable throughout the zone in the learned potentials PET-OMAD, PET-MAD and PET-OMat, on structures that the potentials relaxed and DFT didn't.", "A separate calculation of its harmonic spectrum, by frozen waves, found no imaginary mode at its own wavevectors."]}, "run_times": {"this_property": ["The learned potential PET-OMAD, relaxation, and quasi-harmonic phonons in supercells (13-atom unit cell): 1.9 min on 4 vCPUs (AMD EPYC).", "The learned potential PET-MAD, relaxation, and quasi-harmonic phonons in supercells (13-atom unit cell): 3.3 min on 4 vCPUs (AMD EPYC).", "The learned potential PET-OMat, relaxation, and quasi-harmonic phonons in supercells (13-atom unit cell): 71 s on 4 vCPUs (AMD EPYC).", "r²SCAN single point, 16 runs (13 atoms, 196 k-points): 6 to 9 s each on 4 vCPUs (AMD EPYC), summing to 1.9 min.", "r²SCAN single point, 4 runs (13 atoms, 196 k-points): 5 s each on 4 vCPUs (AMD EPYC), summing to 20 s.", "r²SCAN single point, 128 runs (26 atoms): from 5 s (36 k-points) to 24 s (40 k-points) on 16 vCPUs, summing to 23 min.", "Together these used 6.6 vCPU-hours."]}}